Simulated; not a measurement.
{"formula": "Cd3Te2Se", "space_group": "Cc", "property": "Seebeck coefficient against doping and temperature", "of": {"carriers": "electrons"}, "method": {"name": "Boltzmann equation at a constant relaxation time, on r²SCAN's bands with spin–orbit coupling and without rVV10", "program": "The DFT code and BoltzTraP2 26.3.1", "known_error": "In our tests on 18 doped crystals with gaps under 1 eV in r²SCAN, it missed 76 measured coefficients by 24 μV/K in the median, and nine in ten by under 100."}, "notes": ["BoltzTraP2 interpolated the bands from 213 k-points that symmetry leaves distinct, and misses further points near the edges by about 1 meV.", "Each mass is that of one parabolic band with as many electrons and the same conductivity or Seebeck coefficient.", "The values without an axis are for grains of all orientations side by side. In so low a symmetry the axes are the conductivity's principal ones, which are found anew at each doping and temperature.", "While one sign of carrier conducts, the coefficient depends on how the relaxation time changes with energy, and not on its length. The second set of values has scattering in proportion to the density of states, which in doped crystals missed measurements by more, nearly always falling short, and sometimes had the wrong sign.", "The highest power factor is sought among the dopings of 10¹⁷ to 10²¹ per cm³ that give the coefficient the carriers' own sign, and leave the Fermi level within 0.5 eV of the gap.", "Doping only moves the Fermi level in the static crystal's bands, which is crude at 10²¹ per cm³. Phonon drag and polarons are left out, and whether the crystal can be so doped or so heated isn't calculated.", "The remaining notes are on the crystal's structure and ground state.", "Without spin–orbit coupling, a narrow gap in r²SCAN+rVV10 of a compound of Sb, Te, Hg or Tl can be too wide as well as too narrow.", "With spin–orbit coupling a gap in r²SCAN+rVV10 is usually too narrow, so it needn't be nearer the real one than the gap without."], "caution": "Some of these results are doubtful; see the notes after them.", "structure": {"cell": {"a": 7.808, "b": 13.531, "c": 7.801, "beta": 109.37}, "sites": [["Cd", "4a", 0, 0.0756, 0], ["Cd", "4a", 0.0038, 0.2404, 0.5182], ["Cd", "4a", 0.0236, 0.4164, 0.0196], ["Te", "4a", 0.3831, 0.0846, 0.1373], ["Te", "4a", 0.3844, 0.2533, 0.6368], ["Se", "4a", 0.3839, 0.42, 0.138]], "relaxed_in": "r²SCAN+rVV10", "starting_structure": "a calculated one from the Alexandria database"}, "values": {"net_doping_per_cm3": [1e+18, 1e+19, 1e+20, 1e+21], "seebeck_coefficient_microvolt_per_K": {"300 K": [-194, -63, null, null], "600 K": [-284, -119, null, null], "900 K": [-341, -165, null, null]}, "seebeck_coefficient_with_scattering_by_density_of_states_microvolt_per_K": {"300 K": [-143, -29, null, null], "600 K": [-223, -66, null, null], "900 K": [-275, -101, null, null]}, "seebeck_coefficient_by_axis_microvolt_per_K": {"best conducting": {"300 K": [-194, -63, null, null], "600 K": [-284, -119, null, null], "900 K": [-341, -165, null, null]}, "second": {"300 K": [-194, -63, null, null], "600 K": [-284, -119, null, null], "900 K": [-341, -165, null, null]}, "third": {"300 K": [-194, -63, null, null], "600 K": [-284, -120, null, null], "900 K": [-342, -165, null, null]}}, "conductivity_over_relaxation_time_1e18_per_ohm_m_s": {"300 K": [0.28, 2.3, null, null], "600 K": [0.25, 2.2, null, null], "900 K": [0.23, 2.0, null, null]}, "conductivity_over_relaxation_time_by_axis_1e18_per_ohm_m_s": {"best conducting": {"300 K": [0.28, 2.4, null, null], "600 K": [0.25, 2.2, null, null], "900 K": [0.23, 2.1, null, null]}, "second": {"300 K": [0.28, 2.3, null, null], "600 K": [0.25, 2.2, null, null], "900 K": [0.23, 2.0, null, null]}, "third": {"300 K": [0.28, 2.3, null, null], "600 K": [0.25, 2.2, null, null], "900 K": [0.23, 2.0, null, null]}}, "undoped_seebeck_coefficient_microvolt_per_K": {"600 K": -552, "900 K": -368}, "undoped_seebeck_coefficient_with_scattering_by_density_of_states_microvolt_per_K": {"600 K": -739, "900 K": -487}, "undoped_seebeck_coefficient_by_axis_microvolt_per_K": {"best conducting": {"600 K": -515, "900 K": -344}, "second": {"600 K": -568, "900 K": -375}, "third": {"600 K": -575, "900 K": -384}}, "undoped_conductivity_over_relaxation_time_1e18_per_ohm_m_s": {"600 K": 0.00062, "900 K": 0.02}, "undoped_conductivity_over_relaxation_time_by_axis_1e18_per_ohm_m_s": {"best conducting": {"600 K": 0.00063, "900 K": 0.021}, "second": {"600 K": 0.00061, "900 K": 0.02}, "third": {"600 K": 0.00061, "900 K": 0.02}}, "undoped_carriers_of_each_sign_per_cm3": {"600 K": 2100000000000000.0, "900 K": 7.7e+16}, "fermi_level_above_the_conduction_band_bottom_eV": {"300 K": [0.02, 0.16, null, null], "600 K": [-0.03, 0.14, null, null], "900 K": [-0.11, 0.11, null, null]}, "conductivity_mass_in_electron_masses": {"300 K": [0.1, 0.12, null, null], "600 K": [0.11, 0.13, null, null], "900 K": [0.12, 0.14, null, null]}, "seebeck_mass_in_electron_masses": {"300 K": [0.091, 0.1, null, null], "600 K": [0.097, 0.1, null, null], "900 K": [0.1, 0.11, null, null]}, "highest_power_factor_over_relaxation_time_1e10_W_per_m_K2_s": {"300 K": 1.2, "600 K": 3.2, "900 K": 5.7}, "doping_at_that_power_factor_per_cm3": {"300 K": 2e+18, "600 K": 8e+18, "900 K": 2e+19}, "seebeck_coefficient_at_that_power_factor_microvolt_per_K": {"300 K": -133, "600 K": -133, "900 K": -132}, "gap_of_these_bands_eV": 0.88}, "ground_state": {"method": "r²SCAN+rVV10", "program": "dft", "energy_above_hull_meV_per_atom": 7, "magnetic_order": "none"}, "notes_on_the_results": {"notes": ["The bands have a gap of 0.88 eV, against a gap of 1.09 eV without spin–orbit coupling.", "Within 0.3 eV of their bottom, the conduction bands have minima at Γ (one valley).", "The undoped values hang on the gap, and the coefficient above all on the assumption that electrons and holes have the same relaxation time. At 600 and 900 K they hold only for a perfect crystal, since a real one's defects can outnumber so few carriers. At 300 K the gap is too wide for the sums to give them.", "A null Seebeck coefficient at one doping is where the Fermi level would lie over 0.5 eV beyond the gap, which wasn't calculated."]}, "run_times": {"this_property": ["r²SCAN single point, 2 runs (12 atoms): 49 s (3×3×3 k-mesh) and 52 s (108 k-points) on 4 vCPUs.", "r²SCAN single point with band energies, 2 runs (12 atoms, 3×3×3 k-mesh): 15 s (bands at 5 k-points) and 65 s (bands at 80 k-points) on 4 vCPUs.", "r²SCAN+SOC single point with band energies, 4 runs (12 atoms, 3×3×3 k-mesh): from 50 s (bands at 33 k-points) to 2.3 min (bands at 115 k-points) on 16 vCPUs (AMD EPYC), summing to 5.1 min.", "BoltzTraP2, band interpolation and Boltzmann transport (12 atoms, 12 bands, 213 irreducible k-points): 14 s on 4 vCPUs (AMD EPYC).", "BoltzTraP2, band interpolation and search for valleys (12 atoms, 12 bands, 213 irreducible k-points): 11 s on 4 vCPUs (AMD EPYC).", "Together these used 95 vCPU-minutes."]}}